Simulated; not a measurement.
{"formula": "Ga3AlP4", "space_group": "P-43m", "property": "point defect", "of": {"defect": "P vacancy"}, "method": {"name": "r²SCAN supercell at one k-point, searched from several starting structures in PBEsol, corrected for its size, and set against HSE06's band edges, with the energies of the states that are stable or nearly so from a larger supercell of 96 atoms", "program": "VASP 6.6.1, with our DFT code for the band edges and the permittivity, and pydefect 0.10.1 for the correction", "known_error": "Seven anion vacancies' levels were 0.6 eV from measured ones on average; formation energies were 0.5 eV off for Schottky and Frenkel pairs, nearly all in halides, and a like calculation of neutral oxygen vacancies was 0.8 eV off; those tests had no larger supercell."}, "notes": ["The remaining notes are on the crystal's structure and ground state.", "The gap in r²SCAN is typically 20 to 30% too narrow, by our tests."], "caution": "Some of these results are doubtful; see the notes after them.", "values": {"host_band_gap_eV": 2.29, "stable_charges": [3, 1, 0, -1, -3], "further_charges_may_be_stable": true, "transition_levels": [{"charges": "+3/+1", "above_valence_band_eV": 0.24, "below_conduction_band_eV": 2.06}, {"charges": "+1/0", "above_valence_band_eV": 1.21, "below_conduction_band_eV": 1.08}, {"charges": "0/-1", "above_valence_band_eV": 1.27, "below_conduction_band_eV": 1.02}, {"charges": "-1/-3", "above_valence_band_eV": 2.01, "below_conduction_band_eV": 0.28}], "formation_energy_with_fermi_level_at_valence_band_top_eV": {"+3": 1.42, "+2": 1.68, "+1": 1.89, "0": 3.1, "-1": 4.37, "-2": 6.43, "-3": 8.4}, "formation_energy_with_fermi_level_in_mid_gap_eV": 3.04, "growth_for_these_energies": {"favours_the_defect": "most", "chemical_potentials_from_elements_at_0_K_eV": {"P": -1.05}, "in_equilibrium_with": ["elemental Ga", "solid AlP from the Materials Project"]}, "opposite_growth": {"chemical_potentials_from_elements_at_0_K_eV": {"P": 0.0}, "in_equilibrium_with": ["elemental P"], "adds_to_formation_energy_eV": 1.05}, "unpaired_electrons": {"+3": 0, "+1": 0, "0": 1, "-1": 0, "-3": 0}, "capture_of_a_carrier": {"charge_before": 0, "captures": "hole", "zero_phonon_line_eV": 1.21, "relaxation_energy_eV": 0.49, "mean_phonon_energy_meV": 21, "huang_rhys_factor": 23.8, "classical_barrier_to_nonradiative_capture_eV": 0.27, "emission_peak_if_radiative_eV": 0.72, "emission_width_at_300_K_eV": 0.38}}, "structure": {"cell": {"a": 5.46}, "sites": [["Ga", "3c", 0, 0.5, 0.5], ["Al", "1a", 0, 0, 0], ["P", "4e", 0.25, 0.25, 0.25]], "relaxed_in": "r²SCAN", "starting_structure": "an ordered model of a disordered alloy, made by putting other elements into a structure from the Materials Project or the Crystallography Open Database and relaxing it with the learned potential PET-OMat"}, "ground_state": {"method": "r²SCAN", "program": "our DFT code", "energy_above_hull_meV_per_atom": 3, "magnetic_order": "none"}, "notes_on_the_results": {"notes": ["Charges from +3 to −3 were calculated, in a supercell of 48 atoms whose images lie 9.5 Å apart. There, at one mean-value k-point, away from Γ, VASP relaxed 19 defect structures with PBEsol, and then, with r²SCAN, the best at each charge that the defect held. A relaxation stops, often at its first step in the second functional, once it is predicted to gain under 4 meV more in the first or 8 meV in the second, and that gain is counted. One that runs out of steps may have up to 50 meV left. The size correction (after Kumagai and Oba) uses a static permittivity of 10.9.", "Aligned by the mean electrostatic potential, HSE06's valence-band top lies 0.27 eV below r²SCAN's, and its conduction-band bottom 0.13 eV above r²SCAN's, whose gap is 1.89 eV with the supercell's settings. Unless it is said below, a deep level stays put while those edges move, so its depth changes by that edge's shift.", "With r²SCAN, VASP also relaxed the states that are stable or nearly so in a larger supercell, of 96 atoms whose images lie 13.4 Å apart, and corrected them likewise. That changed their energies by −0.03 eV at +3, −0.09 eV at +2, −0.12 eV at +1, −0.12 eV at 0, +0.02 eV at −1, −0.06 eV at −2 and −0.11 eV at −3. The results include those changes, while the structures, the relaxation that follows a capture and any other state's energy are the first cell's. Counting from the valence-band top, the first cell alone gave (+3/+1) at 0.28 eV; (+1/−1) at 1.17 eV; (−1/−3) at 2.08 eV. A still larger cell might move the formation energy by up to as much again, either way.", "The level (+3/+1) takes more than one electron at once, but there the charge +2 lies 0.02 eV higher, so near that a negative U isn't shown. The level (−1/−3) takes more than one electron at once, but there the charge −2 lies 0.05 eV higher, so near that a negative U isn't shown.", "At a charge of +3, its 3 nearest Ga (at first 2.36 Å away) move about 0.5 Å outwards, and its nearest Al (at first 2.36 Å away) moves about 0.5 Å outwards. At a charge of +1, its 3 nearest Ga (at first 2.36 Å away) move by up to 0.4 Å outwards and 0.2 Å inwards, and its nearest Al (at first 2.36 Å away) moves about 0.2 Å inwards. At a charge of 0, with one unpaired electron and 53% of the atoms' spin on three Ga, its 3 nearest Ga (at first 2.36 Å away) move by 0.1 to 0.3 Å inwards, and its nearest Al (at first 2.36 Å away) moves about 0.35 Å inwards. At a charge of −1, its 3 nearest Ga (at first 2.36 Å away) move about 0.35 Å inwards, and its nearest Al (at first 2.36 Å away) moves about 0.3 Å inwards. At a charge of −3, one Al atom nearby moves 1.0 Å towards the site, and then has 3 Ga at 2.64 to 2.67 Å and 3 P at 2.66 to 2.69 Å.", "These energies put the crystal 3 meV per atom above its competing phases of other formulas, which is within the functional's error, so it is taken as level with them, which narrows the chemical potentials' range or fixes them.", "At a charge of 0 the defect can capture a hole from the valence-band top, which frees 1.21 eV. The atoms then move, by 5.5 amu^½ Å in mass-weighted distance, and give 0.49 eV to phonons, so the emission peaks at 0.72 eV. Of that relaxation, 0.04 eV is the correction for the cell's size, mostly for the ions' polarisation beyond it. The motion and its forces are only those within the cell. By the forces that set off that motion, the phonons' mean energy is 21 meV, and so the Huang–Rhys factor is 24. That makes the band 0.24 eV wide at half its height in the cold, and 0.38 eV at 300 K. The two states' parabolas cross 0.27 eV up, which is the classical barrier to capture without light. Any error in HSE06's gap passes into these energies. Stiff modes rule the phonons' mean energy, so the Huang–Rhys factor is a lower bound. In our tests in GaN, this method's emission peaks were 0.15 to 0.9 eV too low.", "That near the valence-band top, and at so high a charge, (+3/+1) may not lie in the gap at all, given the error of the correction for the cell's size. That near the conduction-band bottom, and at so high a charge, (−1/−3) may not lie in the gap at all, given the error of the correction for the cell's size.", "The size correction reaches 2.0 eV in the first supercell, so the energy at a charge of −3 is less sure. The level (+3/+1) lies inside r²SCAN's own valence band, and would leave the gap if it moved with that edge to HSE06's. The charge 0 is stable by only 0.03 eV, which is within this method's error, so it may not be stable at all. Only the nearest neighbours are listed, so longer bonds may be left out."]}, "run_times": {"this_property": ["Our DFT code, r²SCAN single point (8 atoms, 54 k-points): 4 s on 4 vCPUs (AMD EPYC).", "Our DFT code, HSE06 single point with band energies (8 atoms, 54 k-points, bands at 2 k-points): 17 s on 16 vCPUs (AMD EPYC).", "Our DFT code, r²SCAN single point with band energies (8 atoms, 108 k-points, bands at 4 k-points): 5 s on 4 vCPUs (AMD EPYC).", "Our DFT code, r²SCAN DFPT Γ-point phonons, permittivity and Born charges with their ground state (8 atoms, 5×5×5 k-mesh, 5×5×5 k-mesh for the density and further k-points of its own for the field's response): 19 s on 16 vCPUs (AMD EPYC).", "pydefect, finite-size charge corrections, 30 runs: 2 to 3 s each on 4 vCPUs, summing to 64 s.", "Its runs, timed or not, include those on the perfect crystal, and any on an element, but not those behind its hull of competing phases."]}}